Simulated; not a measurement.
{"formula": "Zr0.5Sc0.5B12", "space_group": "Fm-3m", "property": "random alloy", "of": {"alloy": "Zr1-xScxB12", "x": 0.5}, "method": {"name": "r²SCAN on a special quasirandom cell of 104 atoms, at 0 K and without the entropy of mixing", "program": "The DFT code, and icet 4.0 for the arrangement", "known_error": "We have no test on such alloys, and in our tests on eight alloys of two metals, the mixing energy missed the measured or fitted one by 17 meV per atom on average, and by 48 in Cu–Au."}, "notes": ["In our tests two codes' mixing energies differed by up to 1.3 meV per atom, which here would be 0.07 eV in the interaction parameter.", "Neither end member was found to have moments, and the cell was calculated without spin.", "The cell holds only 4 Zr atoms, so it is a rough stand-in for a random alloy.", "The distances are means over each shared site's 24 nearest atoms.", "The formation energy is relative to hcp Sc (ferromagnetic in r²SCAN, unlike the real metal; the moments lower that metal by about 40 meV per Sc atom), ω-Zr (lower in r²SCAN than its usual form) and α-rhombohedral B."], "values": {"mixing_energy_meV_per_atom": -0.8, "interaction_parameter_eV_per_shared_site": -0.04, "formation_energy_eV_per_atom": -0.228, "density_g_per_cm3": 3.25, "volume_Å3_per_atom": 7.76, "volume_above_vegards_law_percent": -0.2, "mean_nearest_neighbour_distances_Å": {"Zr–B": 2.75, "Sc–B": 2.75}}, "structure": {"cell": {"a": 7.391}, "sites": [[{"Zr": 0.5, "Sc": 0.5}, "4a", 0, 0, 0], ["B", "48i", 0.5, 0.1691, 0.1691]], "relaxed_in": "r²SCAN", "starting_structure": "one between the relaxed ZrB12 and ScB12, both begun in the structure of ZrB12, which is a measured one from the Crystallography Open Database"}, "ground_state": {"method": "r²SCAN", "program": "dft", "energy_above_hull_meV_per_atom": 8}, "notes_on_the_results": {"notes": ["By a learned potential, ScB12 would distort in this structure and gain 14 meV per atom. Its energy and volume leave that out, while the alloy's cell was free to distort, so the mixing energy may be too low, and the departure from Vegard's law may be the distortion's.", "Among measured and predicted phases the hull is of ScB12 (Fm-3m), B and ZrB2 (P6/mmm), and lies 9 meV per atom below the end members in this structure, from which the mixing energy is taken.", "The mixing energy takes the end members on the cell's own k-points, and would be 0.3 meV per atom with them on their usual meshes. In our tests on small cells of metals, the k-points left errors of up to 4 meV per atom in the mixing energy.", "The structure is the supercell's average, in ZrB12's symmetry, and the atoms lie up to 0.25 Å from its sites. A learned potential took the relaxation's first steps, and DFT finished it."]}, "run_times": {"this_property": ["r²SCAN single point, 4 runs (13 atoms): from 4 s (7×7×7 k-mesh, light settings) to 10 s (1,024 k-points) on 4 vCPUs, summing to 27 s.", "r²SCAN relaxation (13 atoms, 7×7×7 k-mesh, 5 steps): 6 s on 4 vCPUs (AMD EPYC).", "r²SCAN single point with band energies (13 atoms, 432 k-points, bands at 83 k-points): 6 s on 4 vCPUs (AMD EPYC).", "The learned potential PET-MAD, first guess at the structure, which DFT may not use (13 atoms): 12 s on 4 vCPUs (Intel Xeon).", "r²SCAN single point, 6 runs (13 atoms): from 3 s (7×7×7 k-mesh, spin-polarised, light settings) to 10 s (10×10×10 k-mesh) on 4 vCPUs (AMD EPYC), summing to 35 s.", "r²SCAN single point (104 atoms, 5×5×5 k-mesh): 2.2 min on 16 vCPUs (AMD EPYC).", "r²SCAN relaxation (13 atoms, 7×7×7 k-mesh, 4 steps): 5 s on 4 vCPUs (AMD EPYC).", "r²SCAN relaxation (104 atoms, 48 k-points, 7 steps): 1.9 min on 16 vCPUs (AMD EPYC).", "r²SCAN single point with band energies (13 atoms, 432 k-points, bands at 83 k-points): 9 s on 4 vCPUs (AMD EPYC).", "The learned potential PET-MAD, relaxations of the shaken end members, with the choice of their supercell (104 atoms): 63 s on 4 vCPUs (Intel Xeon).", "icet and the learned potential PET-MAD, search for a special quasirandom structure, and its relaxation to start DFT from (104 atoms): 49 s on 4 vCPUs (Intel Xeon).", "Together these used 80 vCPU-minutes.", "Its runs, timed or not, include those on its pure end members."]}}